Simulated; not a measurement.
{"formula": "V6BP2", "space_group": "P-62m", "property": "plasma frequency and Fermi velocity", "method": {"name": "r²SCAN", "program": "The DFT code and BoltzTraP2 26.3.1", "known_error": "In our tests on 28 metals, its plasma frequencies missed the measured ones by 13% in the median and were mostly too high, most of all in the magnets Fe and FeSn, at 1.7 and 2.6 times the measured."}, "notes": ["BoltzTraP2 interpolated the bands from 405 irreducible k-points. The sums over the Fermi surface are at 300 K, without spin–orbit coupling. The plasma frequency is Drude's, unscreened. All electrons are taken to have one mean free path λ, which isn't calculated. Correlations that make electrons heavier are left out."], "values": {"plasma_frequency_eV": 2.13, "rms_fermi_velocity_1e5_m_per_s": 1.9, "resistivity_times_mean_free_path_1e-16_ohm_m2": 22.9, "lowest_plasma_frequency_eV": 2.07, "highest_plasma_frequency_eV": 2.23, "resistivity_times_mean_free_path_along_best_axis_1e-16_ohm_m2": 20.5, "resistivity_times_mean_free_path_along_worst_axis_1e-16_ohm_m2": 24.3}, "structure": {"cell": {"a": 6.262, "c": 3.137}, "sites": [["V", "3f", 0.3832, 0, 0], ["V", "3g", 0.7566, 0, 0.5], ["B", "1a", 0, 0, 0], ["P", "2d", "1/3", "2/3", 0.5]], "relaxed_in": "r²SCAN", "starting_structure": "a calculated one from the Open Quantum Materials Database"}, "ground_state": {"method": "r²SCAN", "program": "dft", "energy_above_hull_meV_per_atom": 104, "magnetic_order": "none"}, "notes_on_the_results": {"notes": ["The plasma frequency is 2.07 eV in the ab plane and 2.23 along c, with a root mean square of 2.13. On their own k-mesh, these sums have 0.57 states per eV and atom at the Fermi level.", "The resistivity times λ is 24.3 × 10⁻¹⁶ Ω m² in the ab plane and 20.5 along c, with a harmonic mean of 22.9."]}, "run_times": {"this_property": ["r²SCAN single point with band energies, 2 runs (9 atoms, 637 k-points): 16 s (bands at 80 k-points) and 22 s (bands at 176 k-points) on 4 vCPUs (Intel Xeon).", "r²SCAN single point with band energies, 3 runs (9 atoms, 637 k-points): from 9 s (bands at 405 k-points) to 26 s (bands at 320 k-points) on 16 vCPUs, summing to 47 s.", "BoltzTraP2, band interpolation and Boltzmann transport, 3 runs (9 atoms, 7 bands): from 4 s (405 irreducible k-points) to 6 s (176 irreducible k-points) on 4 vCPUs (Intel Xeon), summing to 16 s.", "Together these used 16 vCPU-minutes."]}}